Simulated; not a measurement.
{"formula": "Ru5Ir3", "space_group": "Pmm2", "property": "Mössbauer parameters", "of": {"nucleus": "99Ru"}, "method": {"name": "r²SCAN", "program": "dft", "known_error": "In our tests its isomer shifts missed 11 measured ones by 0.06 mm/s on average, of a range of 1.9."}, "notes": ["The parameters are for atoms at rest. Velocities are for the γ ray of 89.4 keV. The coupling is eQVzz, for the excited level's tabulated quadrupole moment Q of +231 mb (Stone, IAEA, INDC(NDS)-0833, 2021). A site's number counts its element's sites in the structure's order.", "The isomer shift is against Ru metal, from the density at the nucleus by a straight line that is fitted to the measured shifts of 11 sites. Four of those are complex ions, which we calculated in salts of our own choice. We haven't compared this nucleus's calculated couplings with measured ones.", "Spin–orbit coupling is left out, which can move the gradients at and beside Ir. In our tests it moved some heavy elements' by next to nothing, and Bi's in Bi₂Se₃ by over half."], "structure": {"cell": {"a": 2.718, "b": 4.298, "c": 9.425}, "sites": [["Ru", "1a", 0, 0, 0], ["Ru", "1a", 0, 0, 0.4924], ["Ru", "1b", 0, 0.5, 0.165], ["Ru", "1c", 0.5, 0, 0.2476], ["Ru", "1d", 0.5, 0.5, 0.41], ["Ir", "1b", 0, 0.5, 0.6605], ["Ir", "1c", 0.5, 0, 0.7458], ["Ir", "1d", 0.5, 0.5, 0.9167]], "relaxed_in": "r²SCAN", "starting_structure": "a calculated one from the Alexandria database"}, "values": {"sites": {"Ru1": {"isomer_shift_mm_per_s": -0.09, "quadrupole_coupling_mm_per_s": 0.01, "Vzz_1e21_V_per_m2": 0.122, "asymmetry": 0.28, "Vzz_axis": "along a (towards a neighbouring Ru)"}, "Ru2": {"isomer_shift_mm_per_s": -0.07, "quadrupole_coupling_mm_per_s": -0.03}, "Ru3": {"isomer_shift_mm_per_s": -0.02, "quadrupole_coupling_mm_per_s": 0.02}, "Ru4": {"isomer_shift_mm_per_s": 0.02, "quadrupole_coupling_mm_per_s": -0.01, "Vzz_1e21_V_per_m2": -0.176, "asymmetry": 0.71, "Vzz_axis": "along c"}, "Ru5": {"isomer_shift_mm_per_s": -0.01, "quadrupole_coupling_mm_per_s": 0.02}}, "mean_isomer_shift_mm_per_s": -0.03}, "ground_state": {"method": "r²SCAN", "program": "dft", "energy_above_hull_meV_per_atom": 31, "magnetic_order": "none"}, "notes_on_the_results": {"notes": ["At Ru2, a coarser mesh of k-points changes the quadrupole coupling by 0.01 mm/s.", "So its gradient, in 10²¹ V/m², isn't given as a value: Vzz = −0.37 along b and η = 0.32.", "At Ru3, a coarser mesh of k-points changes the quadrupole coupling by 0.01 mm/s.", "So its gradient, in 10²¹ V/m², isn't given as a value: Vzz = +0.26 along a (towards a neighbouring Ru) and η = 0.38.", "At Ru5, a coarser mesh of k-points changes the quadrupole coupling by 0.01 mm/s.", "So its gradient, in 10²¹ V/m², isn't given as a value: Vzz = +0.28 along a (towards a neighbouring Ru) and η = 0.49.", "By Löwdin's projections, Ru2's d orbitals hold 7.20 electrons, and dxy + dx²−y² − (dxz + dyz)/2 − dz² is +0.04, with z along the axis of Vzz; Ru3's d orbitals hold 7.17 electrons, and dxy + dx²−y² − (dxz + dyz)/2 − dz² is −0.03, with z along the axis of Vzz; Ru5's d orbitals hold 7.17 electrons, and dxy + dx²−y² − (dxz + dyz)/2 − dz² is −0.01, with z along the axis of Vzz. These counts move charge from anions to cations, so they compare only between sites with like neighbours, and to about 0.03 electron. A positive imbalance makes Vzz more positive, but uneven p orbitals, which aren't counted, often outweigh it."]}, "run_times": {"this_property": ["r²SCAN single point with electric field gradients, 2 runs (8 atoms): 18 s (1,650 k-points) and 54 s (3,528 k-points) on 16 vCPUs.", "r²SCAN single point (8 atoms, 792 k-points): 43 s on 4 vCPUs (AMD EPYC).", "Together these used 22 vCPU-minutes."]}}